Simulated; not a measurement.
{"formula": "AgZn", "space_group": "Pm-3m", "property": "plasma frequency and Fermi velocity", "method": {"name": "r²SCAN", "program": "The DFT code and BoltzTraP2 26.3.1", "known_error": "In our tests on 28 metals, its plasma frequencies missed the measured ones by 13% in the median and were mostly too high, most of all in the magnets Fe and FeSn, at 1.7 and 2.6 times the measured."}, "notes": ["BoltzTraP2 interpolated the bands from 231 irreducible k-points. The sums over the Fermi surface are at 300 K, without spin–orbit coupling. The plasma frequency is Drude's, unscreened. All electrons are taken to have one mean free path λ, which isn't calculated. Correlations that make electrons heavier are left out.", "The remaining notes are on the crystal's structure and ground state.", "A real form can lie above another if it is made at high pressure or temperature. DFT can also misrank two forms, as r²SCAN puts rutile above anatase, and hcp Co above bcc."], "values": {"plasma_frequency_eV": 9.71, "rms_fermi_velocity_1e5_m_per_s": 15.4, "resistivity_times_mean_free_path_1e-16_ohm_m2": 8.12}, "structure": {"cell": {"a": 3.141}, "sites": [["Ag", "1a", 0, 0, 0], ["Zn", "1b", 0.5, 0.5, 0.5]], "relaxed_in": "r²SCAN", "starting_structure": "a measured one from the Crystallography Open Database"}, "ground_state": {"method": "r²SCAN", "program": "dft", "energy_above_hull_meV_per_atom": 17, "magnetic_order": "none"}, "notes_on_the_results": {"notes": ["The remaining notes are on the crystal's structure and ground state.", "Another structure of this formula, one from the Materials Project in space group Pm, lies 8 meV per atom below the crystal."]}, "run_times": {"this_property": ["r²SCAN single point with band energies, 3 runs (2 atoms, 1,372 k-points): from 2 s (bands at 110 k-points) to 3 s (bands at 320 k-points) on 4 vCPUs, summing to 8 s.", "BoltzTraP2, band interpolation and Boltzmann transport, 2 runs (2 atoms, 2 bands): 6 s (110 irreducible k-points) and 7 s (231 irreducible k-points) on 4 vCPUs (AMD EPYC).", "Together these used 84 vCPU-seconds."]}}